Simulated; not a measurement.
{"formula": "Ba2MgSbO6", "space_group": "Fm-3m", "property": "plasma frequency and Fermi velocity", "method": {"name": "r²SCAN", "program": "The DFT code and BoltzTraP2 26.3.1", "known_error": "In our tests on 28 metals, its plasma frequencies missed the measured ones by 13% in the median and were mostly too high, most of all in the magnets Fe and FeSn, at 1.7 and 2.6 times the measured."}, "notes": ["BoltzTraP2 interpolated the bands from 145 irreducible k-points. The sums over the Fermi surface are at 300 K, without spin–orbit coupling. The plasma frequency is Drude's, unscreened. All electrons are taken to have one mean free path λ, which isn't calculated. Correlations that make electrons heavier are left out.", "These are the figures of the magnetic order that is given, and can change much with that order.", "The remaining notes are on the crystal's structure and ground state.", "r²SCAN can give a metal moments that are too large, or that the real one lacks, and can choose the wrong order."], "caution": "The crystal's structure or ground state is in some doubt; see the notes after the results.", "structure": {"cell": {"a": 8.194}, "sites": [["Ba", "8c", 0.25, 0.25, 0.25], ["Mg", "4a", 0, 0, 0], ["Sb", "4b", 0.5, 0.5, 0.5], ["O", "24e", 0.2573, 0, 0]], "relaxed_in": "r²SCAN", "starting_structure": "a calculated one from the Open Quantum Materials Database"}, "values": {"plasma_frequency_eV": 1.63, "rms_fermi_velocity_1e5_m_per_s": 1.54, "resistivity_times_mean_free_path_1e-16_ohm_m2": 31.8, "spin_polarisation_of_current_percent": -100}, "ground_state": {"method": "r²SCAN", "program": "dft", "energy_above_hull_meV_per_atom": 42, "magnetic_order": "ferromagnetic"}, "notes_on_the_results": {"notes": ["The mean plasma frequency is 0.02 eV for the majority spin and 1.63 eV for the minority spin, which add in squares. In these sums the two spins have 0.00 and 0.59 states per eV and atom. With one relaxation time, the current's spin polarisation is 100%, in favour of the minority spin.", "The remaining notes are on the crystal's structure and ground state.", "The crystal's carriers and moments are those of holes in its anions' p bands. A functional without exact exchange spreads such holes too far, and so can a hybrid on the same symmetric structure. A real crystal would probably trap them, on single anions or in bonds between two, and not be a magnetic metal."]}, "run_times": {"this_property": ["r²SCAN single point with band energies (10 atoms, 9×9×9 k-mesh, bands at 29 k-points, spin-polarised): 18 s on 4 vCPUs (AMD EPYC).", "r²SCAN single point with band energies, 4 runs (10 atoms, 9×9×9 k-mesh, spin-polarised): from 11 s (bands at 72 k-points) to 17 s (bands at 320 k-points) on 16 vCPUs (AMD EPYC), summing to 55 s.", "BoltzTraP2, band interpolation and Boltzmann transport, 3 runs (10 atoms, 9 bands): from 5 s (29 irreducible k-points) to 5 s (145 irreducible k-points) on 4 vCPUs (AMD EPYC), summing to 15 s.", "Together these used 17 vCPU-minutes."]}}